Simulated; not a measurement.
{"formula": "CuInS2", "space_group": "P-4m2", "property": "a calculation that gave no result", "of": {"calculation": "a search for hops corrected by DFT", "settings": {"ion": "Cu", "by": "interstitial", "directions": 1}}, "method": {"name": "a search for hops corrected by DFT, for the crystal as relaxed in r²SCAN", "program": "UPET 0.3.1, and the DFT code"}, "notes": ["The remaining notes are on the crystal's structure and ground state.", "r²SCAN puts Cu's and Ag's filled d levels too high, so such a compound's gap is typically 0.6 to 1.1 eV too narrow, and can close."], "structure": {"cell": {"a": 3.932, "c": 5.49}, "sites": [["Cu", "1a", 0, 0, 0], ["In", "1c", 0.5, 0.5, 0.5], ["S", "2g", 0, 0.5, 0.2222]], "relaxed_in": "r²SCAN", "starting_structure": "a calculated one from the Open Quantum Materials Database"}, "ground_state": {"method": "r²SCAN", "program": "dft", "energy_above_hull_meV_per_atom": 0, "magnetic_order": "none"}, "notes_on_the_results": {"notes": ["No barrier is given for interstitial Cu, since one candidate hop's saddle wasn't reached or wasn't sought, and the learned potential's rough energy halfway along it leaves open that this hop gives a lower path. The search ran in the learned potential PET-MAD, in a supercell of 64 atoms that repeats every 11.1 Å, with the crystal's lattice held. The interstitial is made by adding Cu⁺, against a uniform background charge. As the potential relaxes it, without DFT, the interstitial can rest in several forms. Form A is a pair of Cu atoms 2.42 Å apart that share one Cu site. Form B, which is 0.03 eV higher, is at (0.00, 0.00, 0.50), with 4 S at 2.48 Å and 4 In at 2.91 Å. Form C, which is 0.21 eV higher, is at (0.50, 0.50, 0.00), with 4 S at 2.36 Å and 2 In at 2.98 Å. Form D, which is 0.26 eV higher, is at (0.43, 0.25, 0.09), with 3 S at 2.20 to 2.51 Å and 1 In at 2.77 Å. In r²SCAN, with the potential's correction for the cell's size, form A is the lowest, and form B is 0.11 eV higher. Energies are counted from the interstitial's lowest form, and the potential's values, with the same correction for the cell's size, are in brackets. Those, and the lengths of the hops, come from structures that the potential relaxed and DFT didn't. The interstitial's hop calculated in r²SCAN is one from form A to form B, in which 2 atoms move together, by 1.52 and 1.20 Å, with its saddle at 0.21 eV (0.18). For the form that is 0.11 eV higher and the saddle at 0.21 eV, DFT's energy is that of a structure which the potential relaxed and DFT didn't. The potential's own energies, on structures that it relaxed and DFT didn't, give 0.18 eV. Taken as they stand, DFT's give a path along c at 0.21 eV, which includes +0.02 eV for the cell's size, from structures that the potential relaxed and DFT didn't. That figure fails a check, so it may be far off, and doesn't count as a value. In the supercell the potential has 0.16 eV for the saddle that limits its own easiest path, and on the same structures, with no atom moved, a second potential, PET-OMat, has 0.16 eV."]}, "run_times": {"this_calculation": ["The learned potential PET-MAD, relaxations and nudged elastic bands for an interstitial's hops (65 atoms, at least 8 paths, minima and saddles relaxed again with 321 atoms): 14 min on 16 vCPUs (AMD EPYC).", "The learned potential PET-MAD, finite-difference Hessian to precondition DFT's steps, 3 runs (65 atoms): 46 to 51 s each on 4 vCPUs (AMD EPYC), summing to 2.4 min.", "r²SCAN single point, 3 runs (65 atoms, 9 k-points, charged cell): 39 to 54 s each on 4 vCPUs (AMD EPYC), summing to 2.2 min.", "r²SCAN single point (65 atoms, 9 k-points, charged cell): 68 s on 16 vCPUs (Intel Xeon).", "Together these used 4.3 vCPU-hours."]}}